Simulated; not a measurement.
{"formula": "HgCr2Se4", "space_group": "Fd-3m", "property": "relaxed structure and formation energy", "method": {"name": "r²SCAN", "program": "dft", "known_error": "On magnetic metals in our tests, it missed measured formation enthalpies by 0.08 eV per atom and volumes by 2% on average. Its competing phases and elements may have used any of our builds. Put on one zero, their energies agreed within 0.13 meV per atom in nine of ten, but about one magnetic run in fifty ended in another state."}, "notes": ["A learned potential took the relaxation's first steps, and DFT finished it. No distortion of lower symmetry was looked for, except any that an order of spins or orbitals brings, so the crystal may be unstable against one.", "The values with spin–orbit coupling rest on a further run, with no atom moved and the spins started along c. All the others leave it out.", "The hull is built from a list of measured and predicted phases of these elements, in the same method. Most of those were relaxed by a learned potential and then loosely by DFT, which in a few left the potential's cell as it was.", "In our tests the cohesive energies of 22 transition metals missed by 0.4 eV per atom on average, and a compound carries its elements' errors in proportion.", "Our list of phases has no other structure of this formula, so none was compared.", "r²SCAN can give a metal moments that are too large, or that the real one lacks, and can choose the wrong order."], "caution": "Some of these results are doubtful; see the notes after them.", "structure": {"origin_choice": 2, "cell": {"a": 10.828}, "sites": [["Hg", "8a", 0.125, 0.125, 0.125], ["Cr", "16d", 0.5, 0.5, 0.5], ["Se", "32e", 0.2654, 0.2654, 0.2654]], "relaxed_in": "r²SCAN", "before_relaxation": {"source": "a calculated one from the Materials Project", "space_group": "Fd-3m", "origin_choice": 2, "cell": {"a": 10.838}, "sites": [["Hg", "8a", 0.125, 0.125, 0.125], ["Cr", "16d", 0.5, 0.5, 0.5], ["Se", "32e", 0.2655, 0.2655, 0.2655]]}}, "values": {"formation_energy_eV_per_atom": -0.701, "energy_above_hull_meV_per_atom": 0, "cohesive_energy_eV_per_atom": 3.21, "band_gap_eV": 0.0, "states_at_fermi_level_per_eV_per_atom": 0.002, "unenhanced_sommerfeld_coefficient_mJ_per_K2_per_mol_of_atoms": 0.006, "density_g_per_cm3": 6.49, "volume_Å3_per_atom": 22.67, "magnetic_order": "ferromagnetic", "kind_of_order_is_decided_in_this_method": true, "net_moment_μB_per_formula_unit": 6.0, "formation_energy_with_spin_orbit_eV_per_atom": -0.706, "band_gap_with_spin_orbit_eV": 0.0, "states_at_fermi_level_with_spin_orbit_per_eV_per_atom": 0.0, "dimensions_of_bonding": 3, "is_polar": false, "nearest_neighbours_Å": {"Cr–Se": 2.55, "Hg–Se": 2.63}, "neighbours": {"Hg": "4 Se at 2.63 Å [HgSe₄ tetrahedron]", "Cr": "6 Se at 2.55 Å [CrSe₆ octahedron, angles 82 to 98°]", "Se": "3 Cr at 2.55 Å and 1 Hg at 2.63 Å"}, "shortest_distances_of_other_pairs_Å": {"Cr–Cr": 3.83}, "lowest_mixture_of_other_formulas": [{"formula": "Cr2Se3", "space_group": "R-3", "share_of_atoms": 0.714, "formation_energy_eV_per_atom": -0.834, "structure_is_from": "the Materials Project"}, {"formula": "HgSe", "space_group": "P3_221", "share_of_atoms": 0.286, "formation_energy_eV_per_atom": -0.261, "structure_is_from": "the Materials Project"}], "energy_above_that_mixture_meV_per_atom": -31}, "measured": ["The measured band gap is about 0.3 eV, in the ferromagnetic state, at 20 K, by angle-resolved photoemission, on a single crystal, taken here to be of the form with space group Fd-3m (Liang et al., Physical Review B, 2023).", "The measured electron mass is 0.15 mₑ, in the ferromagnetic state, at 20 K, by angle-resolved photoemission, on a single crystal (Liang et al., Physical Review B, 2023).", "The measured magnetic order is ferromagnetic, at low temperature (quoted by Tymoshenko et al., arXiv:1705.04642, 2017).", "The measured net moment is 6 ± 0.1 μB per formula unit, at 2 K, by magnetometry, on a single crystal (Guan et al., arXiv:1503.03190, 2015).", "The measured Curie temperature is 105 K, by neutron depolarisation imaging, on a single crystal (Jorba et al., arXiv:1812.00864, 2018).", "The measured Weiss temperature is 200 K (quoted by Rudolf et al., arXiv:cond-mat/0701080, 2007).", "The measured bulk modulus is 77.7 GPa, with its pressure derivative fixed at 4, by compression in helium (quoted by Efthimiopoulos et al., Physical Review B, 2016).", "The measured highest infrared-active phonon that isn't an LO mode is 286 cm⁻¹, the highest infrared-active mode, silent modes aside, by infrared spectroscopy (quoted by Kushwaha and Kushwaha, Indian Journal of Physics, 2007).", "A measured gap includes the effects of vibrations and of spin–orbit coupling, which usually narrow it, and an optical one is lower again by the exciton's binding. Where the gap is indirect, a value that isn't said to be direct or indirect may be the lowest direct gap.", "A real order can be non-collinear, or repeat over a longer distance than any of the few arrangements that are calculated.", "A measured moment includes the orbital part, which a calculation without spin–orbit coupling leaves out.", "Measured: band gap 0.3 eV (20 K, ARPES).", "Measured: band gap 0.8 eV (295 K, optical absorption edge).", "Measured: optical gap 0.84 eV (spinel, 298 K).", "Measured: saturation moment per atom 0.806 μB (spinel).", "Measured: saturation moment per atom 0.771 μB (spinel, 4 K)."], "notes_on_the_results": {"notes": ["The states at the Fermi level are averaged over about 0.1 eV. The mesh of k-points doesn't resolve so few, so they and the Sommerfeld coefficient are only rough.", "Through its 4 Se, Hg shares corners with 12 Cr. Through its 6 Se, Cr shares edges with 6 Cr, and corners with 6 Hg.", "The formation energy is relative to solid Hg, antiferromagnetic bcc Cr and trigonal Se.", "The HgSe in the mixture lies 5 meV per atom below its usual form, which is in space group F-43m (COD 9000047).", "The relaxed crystal is itself among the listed phases, one from the Materials Project, and the Materials Project or the COD lists a sample in its space group.", "The gap depends on the magnetic order: on the k-points of the final runs in r²SCAN, an order with opposed spins at +17.2 meV per Cr has a gap of about 0.7 eV, where the given order has none.", "Any gap is under 0.05 eV, as the valence and conduction bands touch or nearly do. They are at most 0.03 eV apart.", "With spin–orbit coupling any gap is at most 0.04 eV.", "Its bands, in r²SCAN, touch or overlap only slightly, and that functional can close a real gap."]}, "run_times": {"relaxation_and_ground_state": ["r²SCAN single point, 5 runs: from 5 s (14 atoms, 5×5×5 k-mesh, light settings) to 75 s (28 atoms, 108 k-points, spin-polarised, light settings) on 4 vCPUs, summing to 2.5 min.", "r²SCAN single point, 5 runs (spin-polarised): from 8 s (14 atoms, 5×5×5 k-mesh, light settings) to 55 s (28 atoms, 108 k-points, light settings) on 16 vCPUs, summing to 2.0 min.", "r²SCAN single point (28 atoms, 256 k-points, spin-polarised): 5 s on one H100 GPU.", "r²SCAN relaxation (14 atoms, 5×5×5 k-mesh, spin-polarised, 5 steps): 15 s on 16 vCPUs (Intel Xeon).", "r²SCAN relaxation (28 atoms, 256 k-points, spin-polarised, 4 steps): 8 s on one H100 GPU.", "r²SCAN single point with band energies, 5 runs (14 atoms, 8×8×8 k-mesh, spin-polarised): from 9 s (bands at 2 k-points) to 26 s (bands at 109 k-points) on 16 vCPUs, summing to 88 s.", "r²SCAN single point with density of states (14 atoms, 4×4×4 k-mesh, 8×8×8 k-mesh for the density of states, spin-polarised): 10 s on 16 vCPUs (AMD EPYC).", "r²SCAN+SOC single point with density of states (14 atoms, 4×4×4 k-mesh, 8×8×8 k-mesh for the density of states): 6.0 min on 16 vCPUs (Intel Xeon).", "r²SCAN+SOC single point with band energies (14 atoms, 4×4×4 k-mesh, bands at 12 k-points): 76 s on 16 vCPUs (AMD EPYC).", "Together these used 3.1 vCPU-hours and 13 s of an H100."]}}